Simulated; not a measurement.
{"formula": "CrSi", "space_group": "P2_13", "property": "relaxed structure and ground state", "method": {"name": "r²SCAN", "program": "VASP 6.6.1", "in_general": "The crystal is relaxed with density functional theory in VASP, a plane-wave PAW code, using r²SCAN, a meta-GGA functional, with spin. DFT starts from a learned potential's guess (PET-MAD or PET-OMat) where that lies near the starting structure, and from the starting structure too where the guess goes far. A few collinear magnetic orders are tried wherever a moment survives, and the relaxation keeps the starting symmetry unless such an order lowers it. All this is at 0 K, for perfectly ordered crystals, without zero-point energy, spin–orbit coupling, a Hubbard U or long-range dispersion forces. VASP gives the energies, forces and stresses, and our own optimiser moves the atoms and the cell, with the stress corrected for the finite cutoff.", "caveats": ["In our tests r²SCAN made most magnetic metals' net moments too large, a few by over half. A weak moment can be several times too large, and even a large one may not be real.", "r²SCAN puts the magnetic metals Cr, Fe and Co too low in energy beside many of their compounds, so one that has been made can seem unstable, most of all where that element is among its competing phases. In our tests, the formation energies of CoSb, Co₂P, Zr₂Co, HfCo₂, FeGe, FeSi and Cr₃Si lay about 0.1 to 0.2 eV per atom above measured ones, but those of Pt's alloys with Cr or Fe (CrPt₃, FePt, FePt₃ and Fe₃Pt) lay about as far below."]}, "notes": ["r²SCAN puts the magnetic metals Cr, Fe and Co too low in energy beside many of their compounds, so one that has been made can seem unstable, most of all where that element is among its competing phases. In our tests, the formation energies of CoSb, Co₂P, Zr₂Co, HfCo₂, FeGe, FeSi and Cr₃Si lay about 0.1 to 0.2 eV per atom above measured ones, but those of Pt's alloys with Cr or Fe (CrPt₃, FePt, FePt₃ and Fe₃Pt) lay about as far below.", "In our tests r²SCAN made most magnetic metals' net moments too large, a few by over half. A weak moment can be several times too large, and even a large one may not be real."], "structure": {"cell": {"a": 4.622}, "sites": [["Cr", "4a", 0.1114, 0.1114, 0.1114], ["Si", "4a", 0.4039, 0.4039, 0.4039]], "relaxed_in": "r²SCAN", "starting_structure": "a measured one from the Crystallography Open Database", "before_relaxation": {"space_group": "P2_13", "cell": {"a": 4.62}, "sites": [["Cr", "4a", 0.114, 0.114, 0.114], ["Si", "4a", 0.404, 0.404, 0.404]]}}, "values": {"volume_Å3_per_atom": 12.34, "density_g_per_cm3": 5.39, "formation_energy_eV_per_atom": -0.165, "cohesive_energy_eV_per_atom": 4.24, "band_gap_eV": 0.0, "magnetic_order": "ferrimagnetic", "net_spin_moment_μB_per_formula_unit": 0.59, "largest_atomic_spin_moment_μB": 2.05}, "measured": ["Measured at an unlisted temperature: a = 4.620 Å (Arkiv foer Kemi, Mineralogi och Geologi, A 11, 1, 1934; COD 1010034). Cells that old were often given in kX units, and so may be 0.2% too short. The relaxed volume is 0.1% larger. In the measured cell, the relaxed fractional coordinates put every atom within 0.03 Å of its measured place."], "notes_on_the_results": {"notes": ["Relaxed CrSi: space group P2_13, 8 atoms in the primitive cell, 12.34 Å³ per atom, 5.39 g/cm³", "Neighbours: Cr has 7 Si (1 at 2.34, 3 at 2.44 and 3 at 2.57 Å) and 6 Cr at 2.84 Å. Si has 7 Cr (1 at 2.34, 3 at 2.44 and 3 at 2.57 Å). The shortest Si–Si distance is 2.86 Å.", "Formation energy: −0.165 eV per atom, from antiferromagnetic bcc Cr (space group Im-3m) and Si (space group Fd-3m).", "Cohesive energy: 4.24 eV per atom, from free atoms. The elements' own are Cr 3.47, Si 4.67.", "Magnetism: undecided, since the lowest states are too close to rank with confidence. One has opposed spins and no net moment, and the results here are for another, which is ferrimagnetic, with a net moment of 0.59 μB per formula unit (μ₀M = 0.281 T). Spins are opposed in half of the Cr–Cr pairs at 2.84 Å. The moments within atomic spheres, whose radii are about 0.4 of each atom's shortest bond and so grow with it, are Cr 1.47 and −2.05; Si −0.04 μB.", "This is the lowest state found from 16 collinear starts. On the structure relaxed from parallel spins, rougher runs with fewer k-points give the states these energies in meV per Cr, by the share of Cr–Cr pairs that are opposed: 1/3 at 2.81 Å and 1/3 at 4.59 Å, −5.0; this order (half at 2.81 Å and none at 4.59 Å), −3.7; half at 2.81 Å and all at 4.59 Å, −0.9; parallel (1.1 μB on Cr), 0. With each relaxed and with the full k-points, this state lies 20 meV per Cr below parallel spins. The order that is lowest in the list ends 3.5 meV per Cr above this one. The list leaves out further states, from +2.5 up.", "This order strains the crystal by up to 0.8% and shifts atoms by up to 0.05 Å, which is averaged out in the structure above.", "Band gap (r²SCAN): none, so it is a metal. The density of states at the Fermi level, averaged over about 0.1 eV, is 0.39 per eV per atom. Its spin polarisation is 6%, in favour of the minority spin."], "on_the_method": {"caveats": ["Its ground state is ferrimagnetic by opposed spins, unequal in size or number, on sites that are all alike in the starting structure."]}}, "run_times": {"this_calculation": ["VASP, r²SCAN single point, 14 runs (8 atoms): from 38 s (54 k-points, spin-polarised, light settings) to 2.8 min (250 k-points, spin-polarised, light settings) on 4 vCPUs (AMD EPYC), summing to 24 min.", "VASP, r²SCAN single point, 13 runs (spin-polarised): from 1.9 min (16 atoms, 5×5×5 k-mesh, light settings) to 12 min (16 atoms, 216 k-points) on 16 vCPUs, summing to 92 min.", "The learned potential PET-OMat, finite-difference Hessian to precondition DFT's relaxation, 11 runs: from 8 s (8 atoms) to 13 s (16 atoms) on 4 vCPUs (Intel Xeon), summing to 1.8 min.", "VASP, r²SCAN relaxation, 11 runs (spin-polarised): from 58 s (8 atoms, 432 k-points, 2 steps) to 19 min (16 atoms, 100 k-points, 4 steps) on 16 vCPUs (AMD EPYC), summing to 83 min.", "VASP, r²SCAN single point with band energies (8 atoms, 432 k-points, bands at 178 k-points, spin-polarised): 6.5 min on 16 vCPUs (AMD EPYC).", "Together these used 50 vCPU-hours."]}}